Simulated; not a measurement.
{"formula": "CaSc4Ni5", "space_group": "P4/mmm", "property": "plasma frequency and Fermi velocity", "method": {"name": "r²SCAN", "program": "The DFT code and BoltzTraP2 26.3.1", "known_error": "In our tests on 28 metals, its plasma frequencies missed the measured ones by 13% in the median and were mostly too high, most of all in the magnets Fe and FeSn, at 1.7 and 2.6 times the measured."}, "notes": ["BoltzTraP2 interpolated the bands from 308 irreducible k-points. The sums over the Fermi surface are at 300 K, without spin–orbit coupling. The plasma frequency is Drude's, unscreened. All electrons are taken to have one mean free path λ, which isn't calculated. Correlations that make electrons heavier are left out."], "values": {"plasma_frequency_eV": 4.88, "rms_fermi_velocity_1e5_m_per_s": 5.02, "resistivity_times_mean_free_path_1e-16_ohm_m2": 10.9, "lowest_plasma_frequency_eV": 3.49, "highest_plasma_frequency_eV": 5.44, "resistivity_times_mean_free_path_along_best_axis_1e-16_ohm_m2": 8.96, "resistivity_times_mean_free_path_along_worst_axis_1e-16_ohm_m2": 19.4}, "structure": {"cell": {"a": 3.183, "c": 16.135}, "sites": [["Ca", "1a", 0, 0, 0], ["Sc", "2g", 0, 0, 0.2104], ["Sc", "2g", 0, 0, 0.404], ["Ni", "1d", 0.5, 0.5, 0.5], ["Ni", "2h", 0.5, 0.5, 0.1274], ["Ni", "2h", 0.5, 0.5, 0.3103]], "relaxed_in": "r²SCAN", "starting_structure": "a calculated one from the Alexandria database"}, "ground_state": {"method": "r²SCAN", "program": "dft", "energy_above_hull_meV_per_atom": 58, "magnetic_order": "none"}, "notes_on_the_results": {"notes": ["The plasma frequency is 5.44 eV in the ab plane and 3.49 along c, with a root mean square of 4.88. On their own k-mesh, these sums have 0.59 states per eV and atom at the Fermi level.", "The resistivity times λ is 8.96 × 10⁻¹⁶ Ω m² in the ab plane and 19.4 along c, with a harmonic mean of 10.9."]}, "run_times": {"this_property": ["r²SCAN single point with band energies (10 atoms, 288 k-points, bands at 57 k-points): 19 s on 4 vCPUs (AMD EPYC).", "r²SCAN single point with band energies, 4 runs (10 atoms, 288 k-points): from 11 s (bands at 144 k-points) to 19 s (bands at 320 k-points) on 16 vCPUs (AMD EPYC), summing to 64 s.", "BoltzTraP2, band interpolation and Boltzmann transport, 3 runs (10 atoms, 8 bands): from 6 s (57 irreducible k-points) to 9 s (308 irreducible k-points) on 4 vCPUs (Intel Xeon), summing to 22 s.", "Together these used 20 vCPU-minutes."]}}